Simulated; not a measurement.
{"formula": "Y6Si5", "space_group": "Ibam", "property": "optical response and colour of a metal", "method": {"name": "r²SCAN", "program": "dft", "known_error": "In our tests on 21 metals, its reflectance near 633 nm missed the measured one by 4 percentage points in the median, but by 19 to 28 in copper, TiN and AuAl₂, and in an earlier test by 38 in VN."}, "notes": ["The spectrum is that of independent particles, without local fields or spin–orbit coupling. The free electrons' damping isn't calculated, but taken as 0.1 eV. The transitions between bands are smeared by 0.1 eV, and their lifetimes, which would smooth peaks and dips, are left out.", "A reflectance is a flat surface's at normal incidence, and the colour is that of its mirror reflection in daylight. They and ε are means over polarisations. The film is free-standing and has that mean ε, and the sunlight is AM1.5G. The sphere is far smaller than the wavelength, and a value for a range is a mean over photon energy.", "The lowest plasmon is taken as the first energy at which ε₁ rises through zero with an ε₂ under 2, or under 5 if that zero is sharp. The strongest peak of energy loss can lie far higher. Over 8 eV ε₁ often grazes zero, so the plasmon can be many eV wide, and another zero could have counted. Its energy hasn't been tested against measurement."], "values": {"unscreened_plasma_energy_of_free_electrons_eV": 1.7, "least_unscreened_plasma_energy_over_polarisations_eV": 1.29, "polarisation_of_plasmon_and_onset": "along c", "lowest_plasmon_eV": 14.62, "interband_onset_eV": null, "reflectance_percent": {"450 nm": 49, "550 nm": 47, "633 nm": 49, "650 nm": 49}, "permittivity_at_633_nm": {"ε1": 4.8, "ε2": 18}, "interband_ε2": {"0.5 eV": 29, "0.75 eV": 27, "1 eV": 24, "1.25 eV": 19, "1.5 eV": 19, "2 eV": 18, "3 eV": 12, "5 eV": 8.4}, "colour_CIELAB": {"L*": 74, "a*": 2, "b*": -1, "C*": 2}, "sunlight_absorbed_by_an_opaque_piece_percent": 51, "daylight_through_a_10_nm_film_percent": 27, "width_of_hyperbolic_range_eV": 0.0, "absorption_of_a_small_sphere_in_water_um2_per_um3": {"400 to 700 nm": 15, "700 to 1350 nm": 5.4}, "mean_interband_ε2_from_800_to_2500_nm": 23}, "structure": {"cell": {"a": 8.696, "b": 19.178, "c": 6.286}, "sites": [["Y", "8g", 0, 0.3022, 0.25], ["Y", "8j", 0.1154, 0.1367, 0], ["Y", "8j", 0.2273, 0.4458, 0], ["Si", "4a", 0, 0, 0.25], ["Si", "8j", 0.0942, 0.5807, 0], ["Si", "8j", 0.1935, 0.7978, 0]], "relaxed_in": "r²SCAN", "starting_structure": "a guess, made by putting other elements into a known structure and scaling its cell"}, "ground_state": {"method": "r²SCAN", "program": "dft", "energy_above_hull_meV_per_atom": 116, "magnetic_order": "none"}, "notes_on_the_results": {"notes": ["The free electrons' plasma energy is 1.70 eV (1.8 along a, 1.3 along b and 2.0 along c). The plasmon is given for light polarised along c, where the crystal conducts best. That polarisation's ε₁ first rises through zero at 0.56 eV, but with an ε₂ of 30 that is too damped to count as a plasmon. The lowest zero that is sharp, or has little loss, is the plasmon at 14.62 eV.", "For light polarised along c, the ε₂ of the transitions between bands is already over 1 at 0.3 eV, the lowest energy that is looked at, so no onset is given. A clear window, in which it stays under 1 just above the plasmon, is looked for only where the plasmon lies under 5 eV.", "At 633 nm, depending on the polarisation, it reflects 49% along a, 46% along b and 51% along c, a contrast of 4 points by the unrounded values.", "The absorption of a small sphere of it in water has no strong, clear peak between 0.5 and 5 eV, but rises to 59 μm² per μm³ by 5 eV. The sphere's plasmon needs ε₁ near −3.5 and a small ε₂.", "From 2.63 eV to 5.00 eV, ε₁ is negative for one polarisation and positive for another, and that is the widest of several such stretches. But to count as hyperbolic it has to be larger in size than ε₂ in both, and no such range is 0.05 eV wide. Within that stretch it comes nearest at 3.28 eV, where ε is 2.0 + 10i along a, −2.1 + 12i along b and 0.40 + 11i along c."]}, "run_times": {"this_property": ["r²SCAN single point with independent-particle optics (22 atoms, 135 k-points, 206 empty bands): 37 min on 16 vCPUs (AMD EPYC)."]}}